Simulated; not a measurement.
{"formula": "Ti3Pt2Si3", "space_group": "Cmcm", "property": "band gap", "method": {"name": "HSE06, without phonons or spin–orbit coupling", "program": "dft", "known_error": "In our tests HSE06 closed several narrow gaps, of up to 0.3 eV, and an optical one of 0.75 eV. A zero can also be false where the real crystal has a lower symmetry."}, "structure": {"cell": {"a": 3.808, "b": 10.078, "c": 12.537}, "sites": [["Ti", "4c", 0, 0.1385, 0.25], ["Ti", "8f", 0, 0.44, 0.1215], ["Pt", "8f", 0, 0.2746, 0.5934], ["Si", "4c", 0, 0.8646, 0.25], ["Si", "8f", 0, 0.1001, 0.0427]], "relaxed_in": "r²SCAN", "starting_structure": "a guess, made by putting other elements into a known structure and scaling its cell"}, "values": {"band_gap_eV": 0.0, "band_gap_with_spin_orbit_eV": null}, "ground_state": {"method": "r²SCAN", "program": "dft", "energy_above_hull_meV_per_atom": 68, "band_gap_eV": 0.0, "band_gap_with_spin_orbit_eV": 0.0, "magnetic_order": "none"}, "notes_on_the_results": {"notes": ["HSE06 with spin–orbit coupling wasn't run, since so plain a metal would have no gap with it either."]}, "run_times": {"this_property": ["HSE06 single point with band energies (16 atoms, 96 k-points, bands at 8 k-points): 61 s on 16 vCPUs (AMD EPYC)."]}}